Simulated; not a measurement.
{"subject": "Diffusion of one Rh adatom on bare monoclinic HfO₂(-111)", "series": ["Adatoms on bare monoclinic HfO₂(-111), in which the adatom changes", "Rh adatoms on bare faces of compounds and semiconductors, in which the substrate changes"], "substrate": "The cell has Hf₃₆O₇₂ and one adatom, in 11.87 × 12.09 Å at 114°, and is 24.3 Å high. The slab was cut from the bulk crystal, with 3 trilayers, of which the lowest is held. Its back is bare. Its lattice constants are r²SCAN+rVV10's. The clean slab was relaxed in each semilocal method, also from one random shake, which found nothing lower by over 0.02 eV.", "method": {"r²SCAN+rVV10": "Plane-wave PAW in the DFT code, with a cutoff of 570 eV (the middle of a smooth one), 2 × 2 k-points centred on Γ, Gaussian smearing of 0.01 eV extrapolated to zero, and a dipole correction. Spin is collinear, with a free moment. Each site and saddle is converged to 0.03 eV/Å on DFT's own forces, and each saddle's DFT curvature along its path is negative or nearly zero, unless a doubt says otherwise. Forces had an SCF tolerance of 1e-6 eV an atom, which is looser than the default. Each energy had the default, and the program's search for lower electronic states.", "rev-vdW-DF2": "Converged in the same way in the same cell, with a cutoff of 510 eV. r²SCAN+rVV10's points didn't give its barriers, so it had a search of its own, from those paths.", "PBEsol": "Converged in the same way in the same cell, with a cutoff of 510 eV. r²SCAN+rVV10's points didn't give its barriers, so it had a search of its own, from those paths.", "HSE06+D3(BJ)": "Single points on r²SCAN+rVV10's structures, at 510 eV, with the search for lower electronic states. D3 has its published weights, under which its coefficients can jump along a path, so the barriers are HSE06's without it. Only each route's highest saddle was repeated.", "search": "The learned potential PET-MAD-S v1.6.0, corrected to this case's 159 r²SCAN+rVV10 points, proposed the structures. From 31 unlike places it found 13 sites and traced 28 paths between sites. Exchange with the surface's atoms isn't covered. Every energy here is DFT's, but which sites a saddle joins, and the stability of each point in other directions, rest on that corrected potential. One more round let routes stop at minima beneath the surface that lie above the lowest site, and gave no clearly lower route on the corrected potential.", "left_out": "The energies have no zero-point or thermal part, and no spin–orbit coupling. The cell is neutral, and the surface has no defects but those named."}, "known_errors": ["Against 87 measured barriers on flat faces, mostly of metals, r²SCAN+rVV10's median error is 26% (0.08 eV), more often too high than too low, which misses our mark of 20%. Between cases that share an adatom or a substrate and differ by over 0.1 eV, it has the right order in 169 of 186 pairs, with a mean error of 47% of the mean difference. The measurements have errors too, and those of different laboratories sometimes differ severalfold. Only 9 of them aren't on metals (Ge(001), Si(001), TiO2(110), graphene), and there the median error is 31% (0.09 eV), or 26% in PBEsol.", "Against 26 measured adsorption energies of metal atoms, nearly all on metals, r²SCAN+rVV10's median error is 26% (0.53 eV; always guessing the measured median gives 15%), and it binds too strongly in 21. That misses our mark of 10%.", "A harder search from other starts, begun on another potential, was made for 19 random cases of this sort (4 slower ones, on the less symmetric faces above all, had not ended, and may do worse). It changed 1 of 18 barriers by over 0.03 eV (+0.12 eV), and 3 more had a value in only one of the searches. Rearranged structures are only met by chance, and it met one over 0.1 eV below the usual search's lowest in 4 of those cases. In one its lowest site was 0.1 eV (3%) lower.", "Thicker or wider slabs of this sort weren't tried with an adatom."], "meanings": "An adsorption energy is from the clean slab and the free atom, and is negative where the atom binds. A barrier for hopping is the highest saddle on the lowest route that was found from the adatom's lowest site to a copy of it, less that site's energy. A structure counts as rearranged, and not as a site, if an atom of the slab has left its place, or if the adatom lies over 2 Å below where it would touch the slab from above (by covalent radii).", "doubts": ["Some of these results are doubtful; see the notes after them."], "energies_eV": {"barrier for hopping, in the easiest direction": {"r²SCAN+rVV10": 0.667, "rev-vdW-DF2": 0.693, "PBEsol": 0.83, "HSE06": 0.56}, "barrier for hopping, in any other direction": {"r²SCAN+rVV10": 0.846, "rev-vdW-DF2": 0.861, "PBEsol": 1.113, "HSE06": 0.827}, "adsorption energy": {"r²SCAN+rVV10": -2.793, "rev-vdW-DF2": -3.003, "PBEsol": -3.504, "HSE06+D3(BJ)": -2.462}, "adsorption energy in the rearranged structure": {"r²SCAN+rVV10": -2.942}}, "agreement_between_methods": ["The barrier for hopping spans 0.270 eV among these 4 methods, or 39% of their mean size.", "The adsorption energy spans 1.042 eV among these 4 methods, or 35% of their mean size.", "They agree on the sign of each energy that more than one of them gives."], "routes_in_r²SCAN+rVV10": {"barrier for hopping, in the easiest direction": "On the corrected potential the route has 5 moves, of 1.9, 0.9, 1.8, 2.9 and 2.0 Å, and advances by (-5.6, 3.7) Å.", "barrier for hopping, in any other direction": "On the corrected potential the route has 8 moves, of 1.9, 0.8, 1.6, 1.7, 1.2, 3.2, 0.9 and 1.9 Å, and advances by (-0.7, -7.4) Å."}, "sites_and_saddles_in_r²SCAN+rVV10": {"lowest site": {"nearest_neighbours_A": "1 O at 2.03, 1 O at 2.16, 1 Hf at 2.56, 1 Hf at 2.71", "height_over_the_clean_slab's_outermost_atom_A": 0.57, "most_displaced_atom_of_the_slab": "O, by 1.31 Å, with its neighbours 1 Hf at 2.00, 1 Rh at 2.03, 1 Hf at 2.25 Å", "adatom's_Bader_charge_e": 0.1, "adatom's_Hirshfeld_moment_muB": 0.87, "cell's_moment_muB": 1.0, "highest_filled_and_lowest_empty_level_at_the_sampled_k_points_from_the_vacuum_eV": {"r²SCAN+rVV10": [-5.12, -3.4], "HSE06+D3(BJ)": [-5.84, -2.65]}, "atoms_around_the_adatom_A": "Rh 0.00 0.00 0.00; O -1.54 1.24 -0.45; O 1.71 1.20 -0.54; Hf -0.24 -1.91 -1.69; Hf 0.19 2.28 -1.45; O 1.78 -1.25 -1.72; O -2.22 -1.18 -2.38; Hf -2.85 0.80 -1.90; O 1.18 1.42 -3.03; Hf 2.87 0.47 -2.05; O -1.51 -3.39 -1.01; O -1.52 2.26 -2.77; O 0.97 -3.58 -1.49"}, "saddle of the hop in the easiest direction": {"energy_over_the_lowest_site_eV": 0.667, "nearest_neighbours_A": "1 O at 2.11, 1 Hf at 2.54", "height_over_the_clean_slab's_outermost_atom_A": 0.79, "most_displaced_atom_of_the_slab": "O, by 0.26 Å", "adatom's_Bader_charge_e": 0.13, "adatom's_Hirshfeld_moment_muB": 0.96, "cell's_moment_muB": 1.0, "highest_filled_and_lowest_empty_level_at_the_sampled_k_points_from_the_vacuum_eV": {"r²SCAN+rVV10": [-4.59, -3.43], "HSE06+D3(BJ)": [-5.28, -2.65]}, "adatom's_rough_share_of_the_motion_along_the_path": 0.8, "atoms_around_the_adatom_A": "Rh 0.00 0.00 0.00; O -1.20 -1.56 -0.76; Hf 0.37 1.31 -2.14; O -1.64 0.80 -1.97; O 2.34 0.92 -1.32; O 0.84 -0.65 -2.80; O 1.66 -2.62 -1.24; Hf -0.17 -2.53 -2.26; Hf -2.87 -0.83 -1.73; Hf 2.86 -1.09 -1.96; O -0.76 3.13 -1.88; O -1.91 -1.70 -3.25"}, "saddle of the hop in another direction": {"energy_over_the_lowest_site_eV": 0.846, "nearest_neighbours_A": "1 O at 2.16, 1 O at 2.74, 1 Hf at 2.76, 1 Hf at 2.98, 1 Hf at 3.02", "height_over_the_clean_slab's_outermost_atom_A": 0.78, "most_displaced_atom_of_the_slab": "O, by 0.49 Å", "adatom's_Bader_charge_e": 0.08, "adatom's_Hirshfeld_moment_muB": 1.02, "cell's_moment_muB": 1.0, "highest_filled_and_lowest_empty_level_at_the_sampled_k_points_from_the_vacuum_eV": {"r²SCAN+rVV10": [-4.99, -3.67], "HSE06+D3(BJ)": [-5.56, -3.15]}, "adatom's_rough_share_of_the_motion_along_the_path": 0.89, "atoms_around_the_adatom_A": "Rh 0.00 0.00 0.00; O 1.27 1.29 -1.16; O -1.63 2.06 -0.79; Hf -0.55 1.37 -2.33; Hf -0.61 -1.96 -2.16; Hf 2.45 -0.60 -1.65; O -1.86 -0.21 -2.39; O 1.30 -2.45 -1.30; O 0.66 -0.46 -2.99; O -2.50 -2.49 -1.58"}, "other site 1": {"energy_over_the_lowest_site_eV": 0.044, "nearest_neighbours_A": "1 O at 1.95, 1 O at 2.05, 1 Hf at 2.46, 1 Hf at 2.93", "height_over_the_clean_slab's_outermost_atom_A": 0.57, "most_displaced_atom_of_the_slab": "O, by 1.12 Å, with its neighbours 1 Rh at 1.95, 1 Hf at 2.06, 1 Hf at 2.24 Å", "adatom's_Bader_charge_e": 0.06, "adatom's_Hirshfeld_moment_muB": 0.87, "cell's_moment_muB": 1.0, "highest_filled_and_lowest_empty_level_at_the_sampled_k_points_from_the_vacuum_eV": {"r²SCAN+rVV10": [-5.12, -3.59]}, "atoms_around_the_adatom_A": "Rh 0.00 0.00 0.00; O -1.63 -0.92 -0.52; O 1.83 0.72 -0.57; Hf 0.35 1.86 -1.58; Hf -0.37 -2.38 -1.66; O 1.68 -1.76 -1.83; Hf -2.82 0.06 -1.89; O -1.51 1.56 -2.63; O 1.30 0.94 -3.10; Hf 2.90 -0.11 -2.06; O -0.84 3.59 -1.09; O -2.34 -1.88 -2.59; O 1.65 3.42 -1.33"}, "other site 2": {"energy_over_the_lowest_site_eV": 0.106, "nearest_neighbours_A": "1 O at 2.12, 1 O at 2.20, 1 Hf at 2.72, 1 Hf at 2.81, 1 O at 2.83, 1 Hf at 2.89", "height_over_the_clean_slab's_outermost_atom_A": 0.47, "most_displaced_atom_of_the_slab": "O, by 0.52 Å", "adatom's_Bader_charge_e": 0.06, "adatom's_Hirshfeld_moment_muB": 0.92, "cell's_moment_muB": 1.0, "highest_filled_and_lowest_empty_level_at_the_sampled_k_points_from_the_vacuum_eV": {"r²SCAN+rVV10": [-5.05, -3.22]}, "atoms_around_the_adatom_A": "Rh 0.00 0.00 0.00; O -0.12 -0.08 -2.12; O 0.04 2.15 -0.47; Hf -2.08 -0.67 -1.62; Hf 1.25 1.53 -2.00; O -0.78 -2.39 -1.31; Hf 1.12 -1.88 -1.89; O -2.67 1.41 -1.03; O 3.05 1.46 -0.93; O 2.36 -0.33 -2.62; Hf -1.44 3.23 -1.41; O 3.03 -2.33 -1.05; O -0.44 2.61 -2.99; O -3.25 -2.26 -0.92"}, "other site 3": {"energy_over_the_lowest_site_eV": 0.314, "nearest_neighbours_A": "1 O at 2.18, 1 O at 2.25, 1 Hf at 2.56, 1 O at 2.70, 1 Hf at 2.94", "height_over_the_clean_slab's_outermost_atom_A": 0.62, "most_displaced_atom_of_the_slab": "O, by 0.37 Å", "adatom's_Bader_charge_e": 0.11, "adatom's_Hirshfeld_moment_muB": 0.98, "cell's_moment_muB": 1.0, "highest_filled_and_lowest_empty_level_at_the_sampled_k_points_from_the_vacuum_eV": {"r²SCAN+rVV10": [-4.89, -3.42]}, "atoms_around_the_adatom_A": "Rh 0.00 0.00 0.00; O 1.57 1.08 -1.06; O -1.74 -1.29 -0.61; Hf -0.35 1.53 -2.02; O 0.15 -0.48 -2.66; Hf 2.16 -0.95 -1.75; O 0.98 -2.55 -1.10; O -2.33 0.98 -1.91; Hf -0.84 -2.39 -2.12; Hf -3.48 -0.66 -1.54; O -1.45 3.31 -1.70"}, "rearranged structure": {"energy_over_the_lowest_site_eV": -0.149, "nearest_neighbours_A": "1 O at 1.92, 1 O at 2.09, 1 Hf at 2.64, 1 Hf at 2.70", "height_over_the_clean_slab's_outermost_atom_A": 0.49, "most_displaced_atom_of_the_slab": "O, by 1.67 Å, with its neighbours 1 Rh at 1.92, 1 Hf at 1.92 Å", "adatom's_Bader_charge_e": 0.01, "adatom's_Hirshfeld_moment_muB": 0.83, "cell's_moment_muB": 1.0, "highest_filled_and_lowest_empty_level_at_the_sampled_k_points_from_the_vacuum_eV": {"r²SCAN+rVV10": [-5.07, -3.99]}, "atoms_around_the_adatom_A": "Rh 0.00 0.00 0.00; O -1.91 0.19 0.03; O 1.86 0.80 -0.52; Hf 0.58 2.07 -1.52; Hf 0.01 -2.16 -1.62; O 2.00 -1.53 -1.83; Hf -2.63 0.42 -1.74; O -1.26 1.87 -2.56; O -1.98 -1.52 -2.35; O 1.58 1.26 -3.04; Hf 3.16 0.14 -2.00; O -1.23 -3.67 -0.93; O -0.56 3.84 -1.00"}}, "in_the_other_searches": {"rev-vdW-DF2": {"lowest site": {"nearest_neighbours_A": "1 O at 2.02, 1 O at 2.12, 1 Hf at 2.60, 1 Hf at 2.69", "size_of_the_adatom's_moment_muB": 0.8}, "saddle of the easiest hop": {"nearest_neighbours_A": "2 O at 2.15, 1 Hf at 2.52", "size_of_the_adatom's_moment_muB": 0.84}}, "PBEsol": {"lowest site": {"nearest_neighbours_A": "1 O at 2.04, 1 O at 2.14, 1 O at 2.29, 1 Hf at 2.46, 1 Hf at 2.64", "size_of_the_adatom's_moment_muB": 0.7}, "saddle of the easiest hop": {"nearest_neighbours_A": "1 O at 2.07, 1 O at 2.34, 1 Hf at 2.56, 1 O at 2.83, 1 O at 2.88, 1 Hf at 3.03", "size_of_the_adatom's_moment_muB": 0.86}}}, "clean_surface": {"band_edges_on_a_Γ_centred_2x2_mesh_from_the_vacuum_eV": {"r²SCAN+rVV10": [-6.84, -2.36], "HSE06+D3(BJ)": [-7.53, -1.91]}, "the_same_at_the_k_points_of_the_adatom's_runs,_which_can_miss_the_edges": {"r²SCAN+rVV10": [-6.84, -2.36], "HSE06+D3(BJ)": [-7.53, -1.91]}}, "free_atom": {"moment_muB": {"r²SCAN+rVV10": 3.0, "rev-vdW-DF2": 3.0, "PBEsol": 3.0, "HSE06+D3(BJ)": 3.0}}, "notes_on_the_results": {"doubts": ["In rev-vdW-DF2 another search's lowest site relaxed into a rearranged structure, 0.18 eV under its own. So its barriers are those of a metastable adatom.", "The search met a structure in which the atom has gone beneath the surface, or displaced or reacted with its atoms, and which is 0.15 eV lower in r²SCAN+rVV10, 0.18 eV lower in rev-vdW-DF2 and 0.19 eV lower in PBEsol. So any barriers are those of a metastable adatom, and the barrier to that structure, which wasn't calculated, may be lower.", "In r²SCAN+rVV10, rev-vdW-DF2 and PBEsol a path between sites that is lower than the hop leads down into a rearranged structure, on the corrected potential. It wasn't counted as a hop, so the atom may well sink or react before it hops, and no rates are given."]}, "run_times": ["r²SCAN+rVV10 relaxation of a clean slab (108 atoms): 314 s on 16 vCPUs (AMD EPYC).", "search for sites and paths on the learned potential PET-MAD-S v1.6.0 (109 atoms): 6,011 s on 16 vCPUs (AMD EPYC).", "r²SCAN+rVV10 single points that steer the search in the DFT code, 32 runs (109 atoms): 226 to 1,351 s each on 16 vCPUs (AMD EPYC, AMD EPYC 9755, Intel Xeon, Intel Xeon 6975P-C).", "search for sites and paths on the learned potential PET-MAD-S v1.6.0, corrected to the DFT points so far, 23 runs (109 atoms): 2,360 to 9,089 s each on 16 vCPUs (AMD EPYC, Intel Xeon).", "r²SCAN+rVV10 points that settle a minimum, and its search for lower states, in the DFT code, 6 runs (109 atoms): 1,793 to 2,681 s each on 16 vCPUs (Intel Xeon, Intel Xeon 6975P-C, Intel Xeon Platinum 8488C).", "r²SCAN+rVV10 points that settle a saddle, and its search for lower states, in the DFT code, 11 runs (109 atoms): 892 to 5,634 s each on 16 vCPUs (AMD EPYC, Intel Xeon, Intel Xeon 6975P-C).", "r²SCAN+rVV10 single point of a clean slab, with the search for lower states, in the DFT code (108 atoms): 227 s on 16 vCPUs (AMD EPYC).", "r²SCAN+rVV10 states of a free atom in the DFT code (1 atoms): 56 s on 8 vCPUs (AMD EPYC).", "r²SCAN+rVV10 single point of a clean slab, for its band edges, in the DFT code (108 atoms): 9 s on one H200.", "r²SCAN+rVV10 single points for the adatom's vibrations in the DFT code, 3 runs (109 atoms): 1,096 to 1,406 s each on 16 vCPUs (AMD EPYC 9755, Intel Xeon 6975P-C).", "rev-vdW-DF2 relaxation of a clean slab, 2 runs (108 atoms): 100 to 185 s each on 16 vCPUs (AMD EPYC, Intel Xeon 6975P-C).", "rev-vdW-DF2 single point of a clean slab, with the search for lower states, in the DFT code (108 atoms): 292 s on 16 vCPUs (Intel Xeon).", "rev-vdW-DF2 states of a free atom in the DFT code (1 atoms): 38 s on 8 vCPUs (AMD EPYC).", "rev-vdW-DF2 points that settle a minimum, and its search for lower states, in the DFT code, 5 runs (109 atoms): 419 to 2,548 s each on 16 vCPUs (AMD EPYC, Intel Xeon, Intel Xeon 6975P-C, Intel Xeon Platinum 8488C).", "rev-vdW-DF2 points that settle a saddle, and its search for lower states, in the DFT code, 11 runs (109 atoms): 452 to 1,345 s each on 16 vCPUs (AMD EPYC, AMD EPYC 9755, Intel Xeon 6975P-C).", "rev-vdW-DF2 single points that steer the search in the DFT code, 19 runs (109 atoms): 220 to 1,010 s each on 16 vCPUs (AMD EPYC, AMD EPYC 9755, Intel Xeon, Intel Xeon 6975P-C, Intel Xeon Platinum 8259CL).", "PBEsol relaxation of a clean slab, 2 runs (108 atoms): 100 to 491 s each on 16 vCPUs (Intel Xeon, Intel Xeon 6975P-C).", "PBEsol single point of a clean slab, with the search for lower states, in the DFT code (108 atoms): 836 s on 16 vCPUs (Intel Xeon).", "PBEsol states of a free atom in the DFT code (1 atoms): 18 s on 8 vCPUs (AMD EPYC).", "PBEsol points that settle a minimum, and its search for lower states, in the DFT code, 3 runs (109 atoms): 1,142 to 3,319 s each on 16 vCPUs (Intel Xeon).", "PBEsol points that settle a saddle, and its search for lower states, in the DFT code, 18 runs (109 atoms): 636 to 3,070 s each on 16 vCPUs (AMD EPYC, AMD EPYC 9755, Intel Xeon, Intel Xeon 6975P-C, Intel Xeon Platinum 8259CL, Intel Xeon Platinum 8375C).", "PBEsol single points that steer the search in the DFT code, 16 runs (109 atoms): 211 to 753 s each on 16 vCPUs (AMD EPYC, AMD EPYC 9755, Intel Xeon, Intel Xeon 6975P-C, Intel Xeon Platinum 8259CL).", "PBEsol single points that steer the search in the DFT code (109 atoms): 19 s on one H100.", "PBEsol points that settle a minimum, and its search for lower states, in the DFT code, 3 runs (109 atoms): 51 to 80 s each on one H100.", "PBEsol points that settle a saddle, and its search for lower states, in the DFT code (109 atoms): 93 s on one H100.", "HSE06+D3(BJ) single point of a clean slab, with the search for lower states, in the DFT code (108 atoms): 1,748 s on 32 vCPUs (AMD EPYC).", "HSE06+D3(BJ) states of a free atom in the DFT code (1 atoms): 57 s on 8 vCPUs (AMD EPYC).", "HSE06+D3(BJ) single point of a clean slab, for its band edges, in the DFT code (108 atoms): 179 s on 32 vCPUs (AMD EPYC).", "HSE06+D3(BJ) single points, with the search for lower states, in the DFT code (109 atoms): 268 s on one H100.", "r²SCAN+rVV10 points that settle a minimum, and its search for lower states, in the DFT code (109 atoms): 97 s on one H100.", "rev-vdW-DF2 points that settle a minimum, and its search for lower states, in the DFT code (109 atoms): 112 s on one H100."]}